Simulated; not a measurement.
{"formula": "Cu(NO3)2·6H2O", "space_group": "P-1", "property": "band gap", "method": {"name": "HSE06, without phonons or spin–orbit coupling", "program": "dft", "known_error": "In our tests on nine magnetic oxides of copper, HSE06's gap was always wider than the measured one, by 1.4 eV on average."}, "notes": ["The nitrate ion also absorbs light near 4.1 eV, by an excitation within the ion, which a band gap leaves out (in water at 303 nm: Holliman et al., 2017, Sci. Rep. 7, 11105).", "Excitations within a partly filled d shell can absorb light far below this gap.", "Coordinates of k are in the reciprocal axes of the conventional cell.", "The remaining notes are on the crystal's structure and ground state.", "r²SCAN+rVV10 can choose the wrong magnetic order, or give one to a crystal that really has none."], "caution": "The crystal's structure or ground state is in some doubt; see the notes after the results.", "structure": {"cell": {"a": 5.736, "b": 7.517, "c": 10.951, "alpha": 106.63, "beta": 94.93, "gamma": 98.7}, "sites": [["N", "2i", 0.0587, 0.2613, 0.3873], ["N", "2i", 0.2702, 0.0507, 0.1267], ["H", "2i", 0.1117, 0.7089, 0.3959], ["H", "2i", 0.1136, 0.153, 0.8839], ["H", "2i", 0.1192, 0.8793, 0.3422], ["H", "2i", 0.1686, 0.6012, 0.186], ["H", "2i", 0.2157, 0.3969, 0.1247], ["H", "2i", 0.2654, 0.5594, 0.9825], ["H", "2i", 0.3101, 0.6012, 0.643], ["H", "2i", 0.3183, 0.0168, 0.6286], ["H", "2i", 0.3619, 0.6865, 0.897], ["H", "2i", 0.3543, 0.1567, 0.5485], ["H", "2i", 0.3639, 0.0839, 0.8708], ["H", "2i", 0.4351, 0.4538, 0.3622], ["Cu", "2i", 0.3501, 0.3541, 0.7684], ["O", "2i", 0.0519, 0.7462, 0.3236], ["O", "2i", 0.1614, 0.7856, 0.6095], ["O", "2i", 0.1351, 0.4199, 0.3787], ["O", "2i", 0.1276, 0.1592, 0.1243], ["O", "2i", 0.1968, 0.8831, 0.1205], ["O", "2i", 0.1967, 0.1488, 0.3929], ["O", "2i", 0.2605, 0.5673, 0.8932], ["O", "2i", 0.2841, 0.1936, 0.8799], ["O", "2i", 0.2683, 0.5296, 0.13], ["O", "2i", 0.3976, 0.499, 0.6433], ["O", "2i", 0.415, 0.1365, 0.6288], ["O", "2i", 0.5077, 0.8921, 0.8635]], "relaxed_in": "r²SCAN+rVV10", "starting_structure": "a calculated one from the Materials Project"}, "values": {"band_gap_eV": 4.53, "gap_type": "direct", "valence_top_at": "zone-boundary point k = (0, 0.5, −0.5)", "conduction_bottom_at": "zone-boundary point k = (0, 0.5, −0.5)", "least_direct_gap_eV": 4.53, "sizes_of_the_largest_moments_within_atomic_spheres_μB": {"Cu": 0.81}}, "ground_state": {"method": "r²SCAN+rVV10", "program": "dft", "energy_above_hull_meV_per_atom": 0, "band_gap_eV": 1.44, "magnetic_order": "antiferromagnetic", "kind_of_order_is_decided_in_this_method": false}, "notes_on_the_results": {"notes": ["The valence bands are as high at the zone-boundary point k = (0, 0.5, 0), to within 0.01 eV.", "The remaining notes are on the crystal's structure and ground state.", "The magnetic order is undecided, since the lowest states are too close to rank with confidence."]}, "run_times": {"this_property": ["HSE06 single point with band energies (54 atoms, 24 k-points, bands at 4 k-points, spin-polarised): 5.3 min on 32 vCPUs (Intel Xeon)."]}}